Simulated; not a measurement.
{"formula": "BiCdInCl6", "space_group": "P-31c", "property": "Bader charges", "method": {"name": "r²SCAN+rVV10, with Bader's analysis of the density", "program": "our DFT code", "known_error": "In our tests on over 100 crystals, our DFT code's and VASP's mean charges of an element differed by 0.01 e in the median, and by about 0.3 e at most, in perchlorates, where our DFT code's match a calculation with all the electrons."}, "notes": ["A Bader charge is not an oxidation state: in a salt it's usually smaller, and in an alloy it also counts how the atoms share the space.", "Our own script averages the atoms' charges, and gives any maximum of the density on a bond between two like atoms of a non-metal or metalloid to those atoms.", "The values leave out spin–orbit coupling.", "The remaining notes are on the crystal's structure and ground state.", "Without spin–orbit coupling, the gap in r²SCAN+rVV10 of a compound of Pb, Bi or Po can be far wider than the real one, as it is in PbTe and Bi₂Te₃.", "With spin–orbit coupling a gap in r²SCAN+rVV10 is usually too narrow, so it needn't be nearer the real one than the gap without."], "structure": {"cell": {"a": 6.943, "c": 13.209}, "sites": [["Bi", "2c", "1/3", "2/3", 0.25], ["Cd", "2d", "2/3", "1/3", 0.25], ["In", "2b", 0, 0, 0], ["Cl", "12i", 0.0096, 0.3757, 0.6337]], "relaxed_in": "r²SCAN+rVV10", "starting_structure": "a calculated one from the Alexandria database"}, "values": {"mean_charges_e": {"Bi": 1.75, "Cd": 1.23, "In": 0.85, "Cl": -0.64}, "mean_basin_volumes_Å3": {"Bi": 20.5, "Cd": 15.9, "In": 31.1, "Cl": 33.5}}, "ground_state": {"method": "r²SCAN+rVV10", "program": "our DFT code", "energy_above_hull_meV_per_atom": 82, "magnetic_order": "none"}, "notes_on_the_results": {"notes": ["The basins leave out 3% of the cell, where the density is under 0.001 electrons per bohr³."]}, "run_times": {"this_property": ["Our DFT code, r²SCAN+rVV10 single point with Bader charges (18 atoms, 75 k-points): 54 s on 4 vCPUs (Intel Xeon)."]}}